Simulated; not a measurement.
{"formula": "Ca2PdPt3Ge4", "space_group": "P-4m2", "property": "surface energy and work function", "of": {"face": "(1 1 2)", "termination": "PtGe, with Ca2PdPtGe2 at 0.64 Å beneath it as cut"}, "method": {"name": "r²SCAN on a slab", "program": "dft", "known_error": "In our r²SCAN tests, work functions were 0.2 eV too low on average and up to 0.7 (37 faces of 16 crystals), and five elements' mean surface energies within 21% of measurement; compounds' are untested."}, "notes": ["The surface stress is rough: in our test on one face of a metal, it went from 0.8 to 1.9 N/m with the mesh and the thickness.", "The slab is bare and stoichiometric. A learned potential (PET-OMat) chose its cut and starting positions, from which r²SCAN relaxed it. A reconstruction may have been missed, and no other thickness was tried.", "The values leave out spin–orbit coupling."], "structure": {"cell": {"a": 4.313, "c": 10.093}, "sites": [["Ca", "2g", 0, 0.5, 0.2527], ["Pd", "1a", 0, 0, 0], ["Pt", "1b", 0.5, 0.5, 0], ["Pt", "2g", 0, 0.5, 0.6271], ["Ge", "1c", 0.5, 0.5, 0.5], ["Ge", "1d", 0, 0, 0.5], ["Ge", "2g", 0, 0.5, 0.8712]], "relaxed_in": "r²SCAN", "starting_structure": "a calculated one from the Alexandria database", "slab": {"atoms": 40, "thickness_A": 10.4, "surface_cell": {"a": 6.1, "b": 11.79, "gamma": 90.0}}}, "values": {"surface_energy_J_per_m2": 0.91, "work_function_eV": 4.09, "tensile_surface_stress_averaged_over_directions_N_per_m": 1.2, "outer_atoms_move_out_from_slab_middle_A": {"Pt": -0.38, "Ge": -0.09}}, "ground_state": {"method": "r²SCAN", "program": "dft", "energy_above_hull_meV_per_atom": 0, "magnetic_order": "none"}, "notes_on_the_results": {"notes": ["The cut breaks 11.1 Ca–Ge (3.30 Å), 8.3 Ca–Pt (3.28 to 3.34 Å), 8.3 Pt–Ge (2.51 to 2.52 Å), 2.8 Ca–Pd (3.34 Å), 2.8 Pd–Ge (2.52 Å) and 2.8 Pd–Pt (3.05 Å) bonds per nm², for the two new faces together."]}, "run_times": {"this_property": ["The learned potential PET-OMat, first guess at the structure, which DFT may not use (10 atoms): 9 s on 4 vCPUs (AMD EPYC).", "The learned potential PET-OMat, screening and relaxations of candidate slabs, 3 runs (at most 112 atoms): from 35 s (1 face) to 4.4 min (13 faces) on 16 vCPUs (AMD EPYC), summing to 6.0 min.", "r²SCAN relaxation in a fixed cell, 3 runs (cell with vacuum): from 29 s (20 atoms, 81 k-points, 4 steps) to 3.0 min (40 atoms, 24 k-points, 8 steps) on 16 vCPUs, summing to 5.9 min.", "r²SCAN single point, 6 runs: from 25 s (10 atoms, 1,183 k-points) to 2.7 min (30 atoms, 78 k-points, cell with vacuum) on 16 vCPUs, summing to 8.6 min.", "Together these used 5.5 vCPU-hours.", "These runs were for 3 cuts of its faces together."]}}